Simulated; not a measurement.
{"series": "interstitial H in a stack of amorphous HfO₂ on amorphous SiO₂, by its depth at interface 2, amorphous HfO₂ over amorphous SiO₂", "what_changes": "its depth, and with it the local bonds and strain, and the potential of any built-in field, which in a glass is an accident of this small cell", "about": "These values are gathered from the members' own records, and the series may have further members that aren't given here. A pair of members is compared in the methods that have both. The methods disagree on it if two put it in opposite orders, each by more than any stated margin, and it's otherwise too close to tell if one is within that margin. Signs are counted likewise. A percentage is null where the mean size is within the margin. Agreement between methods doesn't show that they're right.", "quantities": [{"quantity": "the formation energy of charge +1, in eV, with atoms exchanged with their elements and the Fermi level at the valence edge of amorphous HfO₂", "methods_and_checks": ["Plane-wave PAW DFT, with waves that fade out about a cutoff of 510 eV and end at 561, the one k-point (¼, ¼, ¼) and 0.01 eV of Gaussian smearing. The meta-GGA r²SCAN and the screened hybrid HSE06 each relaxed all the atoms, at a fixed lattice. Each cell is a periodic stack of 200 to 350 atoms or so, and a charge's images are corrected for in a model of layered dielectrics. Each charge has the lowest form that a search found near that site with the charge kept at the defect. Where a level lies outside the stack's gap, one of its charges is only metastable, and may lie several eV over a form that gives its carrier to the bands. A layer's band edges are calculated apart, in the same functional on a k-mesh, and lined up by the potential at its inner atoms. They are the bulk material's, and lack a thin layer's confinement, though a monolayer's are those of the lone sheet. A crystal's have r²SCAN's shift from spin–orbit coupling, which nothing else has, and a glass's lie in the tails of its bands. Against 10 measured levels of dangling bonds at Si and SiC under SiO₂, HSE06 was 0.58 eV off on average (28% of the gap). That failed our check, as it did no better between like cases than predicting no change. On Si its +1/0 levels were on average 0.31 eV too low (28%), and its 0/−1 levels 0.13 eV too high (12%). On SiC those of a C adatom over a second-layer C, which may not be the measured centre, were 2.01 eV too high (62%). Against 46 measured levels of main-group defects in bulk crystals, placed in the middle of such stacks' channels, HSE06 gave a value for 43, and was 0.13 eV off on average (7% of the gap). That missed our marks, but beat predicting no change between like cases. Against 24 measured levels of transition metals placed likewise, HSE06 was 0.18 eV off on average (13% of the gap). That passed our check. Against 9 measured levels in insulators, which are less surely assigned, HSE06 gave a value for 7, and was 0.54 eV off on average (8% of the insulator's calculated gap), mostly too low. That missed our marks, but beat predicting no change between like cases. Against 36 measured valence offsets at insulators, HSE06 was 0.73 eV off on average (36% of their size), mostly too low. That missed our marks, but beat predicting no change between like cases. HSE06's isotropic hyperfine couplings were a median of 22% from 9 measured ones. That missed our marks, but beat predicting no change between like cases."], "members": [{"member": "5.7 Å into the amorphous SiO₂ from interface 1, amorphous HfO₂ under amorphous SiO₂ (started beside O172)", "note": "In HSE06 these atoms have left their sites in the clean stack, by up to 1.5 Å: in charge −1, O42. The energies and levels of such a charge include that rearrangement. In charge 0 the atoms ended in different forms in HSE06 and r²SCAN, so part of their difference is one of structure."}, {"member": "2.3 Å into the amorphous SiO₂ from interface 2, amorphous HfO₂ over amorphous SiO₂ (started beside O62)", "note": "In HSE06 these atoms have left their sites in the clean stack, by up to 1.8 Å: in charge +1, O216; in charge 0, O75, Si132 and O216. The energies and levels of such a charge include that rearrangement. In HSE06's charge 0 the H is no atom or hydride, but still a proton on an anion, and each electron beyond charge +1 lies on the stack's own atoms beside it. In a cell of twice the area, charge −1 relaxed to other bonds, which is part of its change there.", "HSE06": -3.38, "HISS": -4.02, "r²SCAN": -2.5}, {"member": "0.9 Å into the amorphous SiO₂ from interface 2, amorphous HfO₂ over amorphous SiO₂ (started beside O183)", "note": "In HSE06's charge 0 the H is no atom or hydride, but still a proton on an anion, and each electron beyond charge +1 lies on the stack's own atoms beside it.", "HSE06": -3.5, "HISS": -4.11, "r²SCAN": -2.64}, {"member": "0.9 Å into the amorphous SiO₂ from interface 2, amorphous HfO₂ over amorphous SiO₂ (started beside O115)", "note": "In HSE06 these atoms have left their sites in the clean stack, by up to 1.7 Å: in charge 0, O216. The energies and levels of such a charge include that rearrangement. In HSE06's charge 0 the H is no atom or hydride, but still a proton on an anion, and each electron beyond charge +1 lies on the stack's own atoms beside it. In a cell of twice the area, charge −1 relaxed to other bonds, which is part of its change there.", "HSE06": -3.51, "HISS": -4.12, "r²SCAN": -2.64}, {"member": "0.1 Å into the amorphous SiO₂ from interface 2, amorphous HfO₂ over amorphous SiO₂ (started beside O216)", "note": "In charge 0 the atoms ended in different forms in HSE06 and r²SCAN, so part of their difference is one of structure. In HSE06's charge 0 the H is no atom or hydride, but still a proton on an anion, and each electron beyond charge +1 lies on the stack's own atoms beside it. A cell of twice the area moves HSE06's energy of charge −1 by -0.22 eV, so the values aren't converged to better than that. In a cell of twice the area, charge −1 relaxed to other bonds, which is part of its change there.", "HSE06": -3.34, "HISS": -3.94, "r²SCAN": -2.48}, {"member": "1.3 Å into the amorphous HfO₂ from interface 2, amorphous HfO₂ over amorphous SiO₂ (started beside O85)", "note": "In charge +1 the atoms ended in different forms in HSE06 and r²SCAN, so part of their difference is one of structure. In HSE06's charge 0 the H is no atom or hydride, but still a proton on an anion, and each electron beyond charge +1 lies on the stack's own atoms beside it.", "HSE06": -3.19, "r²SCAN": -2.32}, {"member": "4.0 Å into the amorphous HfO₂ from interface 2, amorphous HfO₂ over amorphous SiO₂ (started beside O89)", "note": "In HSE06's charge 0 the H is no atom or hydride, but still a proton on an anion, and each electron beyond charge +1 lies on the stack's own atoms beside it. A cell of twice the area moves HSE06's energy of charge 0 by -0.22 eV, so the values aren't converged to better than that. In a cell of twice the area, charge 0 relaxed to other bonds, which is part of its change there.", "HSE06": -3.31, "HISS": -3.91, "r²SCAN": -2.49}, {"member": "5.8 Å into the amorphous HfO₂ from interface 1, amorphous HfO₂ under amorphous SiO₂ (started beside O84)", "note": "In charge 0 the atoms ended in different forms in HSE06 and r²SCAN, so part of their difference is one of structure. In HSE06's charge 0 the H is no atom or hydride, but still a proton on an anion, and each electron beyond charge +1 lies on the stack's own atoms beside it. In a cell of twice the area, charge +2 didn't stay at the defect or gave no result, so it may be bound only by the small cell.", "HSE06": -3.59, "HISS": -4.2, "r²SCAN": -2.73}]}, {"quantity": "the level +1/0, in eV over the valence edge of amorphous HfO₂", "methods_and_checks": ["Plane-wave PAW DFT, with waves that fade out about a cutoff of 510 eV and end at 561, the one k-point (¼, ¼, ¼) and 0.01 eV of Gaussian smearing. The meta-GGA r²SCAN and the screened hybrid HSE06 each relaxed all the atoms, at a fixed lattice. Each cell is a periodic stack of 200 to 350 atoms or so, and a charge's images are corrected for in a model of layered dielectrics. Each charge has the lowest form that a search found near that site with the charge kept at the defect. Where a level lies outside the stack's gap, one of its charges is only metastable, and may lie several eV over a form that gives its carrier to the bands. A layer's band edges are calculated apart, in the same functional on a k-mesh, and lined up by the potential at its inner atoms. They are the bulk material's, and lack a thin layer's confinement, though a monolayer's are those of the lone sheet. A crystal's have r²SCAN's shift from spin–orbit coupling, which nothing else has, and a glass's lie in the tails of its bands. Against 10 measured levels of dangling bonds at Si and SiC under SiO₂, HSE06 was 0.58 eV off on average (28% of the gap). That failed our check, as it did no better between like cases than predicting no change. On Si its +1/0 levels were on average 0.31 eV too low (28%), and its 0/−1 levels 0.13 eV too high (12%). On SiC those of a C adatom over a second-layer C, which may not be the measured centre, were 2.01 eV too high (62%). Against 46 measured levels of main-group defects in bulk crystals, placed in the middle of such stacks' channels, HSE06 gave a value for 43, and was 0.13 eV off on average (7% of the gap). That missed our marks, but beat predicting no change between like cases. Against 24 measured levels of transition metals placed likewise, HSE06 was 0.18 eV off on average (13% of the gap). That passed our check. Against 9 measured levels in insulators, which are less surely assigned, HSE06 gave a value for 7, and was 0.54 eV off on average (8% of the insulator's calculated gap), mostly too low. That missed our marks, but beat predicting no change between like cases. Against 36 measured valence offsets at insulators, HSE06 was 0.73 eV off on average (36% of their size), mostly too low. That missed our marks, but beat predicting no change between like cases. HSE06's isotropic hyperfine couplings were a median of 22% from 9 measured ones. That missed our marks, but beat predicting no change between like cases."], "members": [{"member": "in charge +1, 5.7 Å into the amorphous SiO₂ from interface 1, amorphous HfO₂ under amorphous SiO₂; in charge 0, 4.0 Å into the amorphous SiO₂ from interface 2, amorphous HfO₂ over amorphous SiO₂ (started beside O172)", "note": "In HSE06 these two charges are never the lowest together. In HSE06 these atoms have left their sites in the clean stack, by up to 1.5 Å: in charge −1, O42. The energies and levels of such a charge include that rearrangement. In charge 0 the atoms ended in different forms in HSE06 and r²SCAN, so part of their difference is one of structure."}, {"member": "in charge +1, 2.3 Å into the amorphous SiO₂ from interface 2, amorphous HfO₂ over amorphous SiO₂; in charge 0, 2.5 Å into the amorphous SiO₂ from interface 2, amorphous HfO₂ over amorphous SiO₂ (started beside O62)", "note": "In HSE06 these two charges are never the lowest together. In HSE06 these atoms have left their sites in the clean stack, by up to 1.8 Å: in charge +1, O216; in charge 0, O75, Si132 and O216. The energies and levels of such a charge include that rearrangement. In HSE06's charge 0 the H is no atom or hydride, but still a proton on an anion, and each electron beyond charge +1 lies on the stack's own atoms beside it. In a cell of twice the area, charge −1 relaxed to other bonds, which is part of its change there.", "HSE06": 4.95, "HISS": 5.57, "TASK": 4.45, "r²SCAN": 4.14}, {"member": "in charge +1, 0.9 Å into the amorphous SiO₂ from interface 2, amorphous HfO₂ over amorphous SiO₂; in charge 0, 2.3 Å into the amorphous SiO₂ from interface 2, amorphous HfO₂ over amorphous SiO₂ (started beside O115)", "note": "In HSE06 these two charges are never the lowest together. In HSE06 these atoms have left their sites in the clean stack, by up to 1.7 Å: in charge 0, O216. The energies and levels of such a charge include that rearrangement. In HSE06's charge 0 the H is no atom or hydride, but still a proton on an anion, and each electron beyond charge +1 lies on the stack's own atoms beside it. In a cell of twice the area, charge −1 relaxed to other bonds, which is part of its change there.", "HSE06": 5.13, "HISS": 5.71, "TASK": 4.93, "r²SCAN": 4.3}, {"member": "in charge +1, 0.9 Å into the amorphous SiO₂ from interface 2, amorphous HfO₂ over amorphous SiO₂; in charge 0, 0.5 Å into the amorphous SiO₂ from interface 2, amorphous HfO₂ over amorphous SiO₂ (started beside O183)", "note": "In HSE06 these two charges are never the lowest together. In HSE06's charge 0 the H is no atom or hydride, but still a proton on an anion, and each electron beyond charge +1 lies on the stack's own atoms beside it.", "HSE06": 5.59, "HISS": 6.22, "TASK": 5.33, "r²SCAN": 4.75}, {"member": "in charge +1, 0.1 Å into the amorphous SiO₂ from interface 2, amorphous HfO₂ over amorphous SiO₂; in charge 0, 0.4 Å into the amorphous SiO₂ from interface 2, amorphous HfO₂ over amorphous SiO₂ (started beside O216)", "note": "In HSE06 these two charges are never the lowest together. In charge 0 the atoms ended in different forms in HSE06 and r²SCAN, so part of their difference is one of structure. In HSE06's charge 0 the H is no atom or hydride, but still a proton on an anion, and each electron beyond charge +1 lies on the stack's own atoms beside it. A cell of twice the area moves HSE06's energy of charge −1 by -0.22 eV, so the values aren't converged to better than that. In a cell of twice the area, charge −1 relaxed to other bonds, which is part of its change there.", "HSE06": 5.1, "HISS": 5.8, "TASK": 4.47, "r²SCAN": 4.24}, {"member": "in charge +1, 1.3 Å into the amorphous HfO₂ from interface 2, amorphous HfO₂ over amorphous SiO₂; in charge 0, 0.7 Å into the amorphous SiO₂ from interface 2, amorphous HfO₂ over amorphous SiO₂ (started beside O85)", "note": "In HSE06 these two charges are never the lowest together. In charge +1 the atoms ended in different forms in HSE06 and r²SCAN, so part of their difference is one of structure. In HSE06's charge 0 the H is no atom or hydride, but still a proton on an anion, and each electron beyond charge +1 lies on the stack's own atoms beside it.", "HSE06": 5.25, "HISS": 5.98, "TASK": 4.8}, {"member": "in charge +1, 4.0 Å into the amorphous HfO₂ from interface 2, amorphous HfO₂ over amorphous SiO₂; in charge 0, 4.0 Å into the amorphous HfO₂ from interface 2, amorphous HfO₂ over amorphous SiO₂ (started beside O89)", "note": "In HSE06 these two charges are never the lowest together. In HSE06's charge 0 the H is no atom or hydride, but still a proton on an anion, and each electron beyond charge +1 lies on the stack's own atoms beside it. A cell of twice the area moves HSE06's energy of charge 0 by -0.22 eV, so the values aren't converged to better than that. In a cell of twice the area, charge 0 relaxed to other bonds, which is part of its change there.", "HSE06": 5.01, "HISS": 5.64, "TASK": 4.57, "r²SCAN": 4.2}, {"member": "in charge +1, 5.8 Å into the amorphous HfO₂ from interface 1, amorphous HfO₂ under amorphous SiO₂; in charge 0, 5.5 Å into the amorphous HfO₂ from interface 2, amorphous HfO₂ over amorphous SiO₂ (started beside O84)", "note": "In HSE06 these two charges are never the lowest together. In charge 0 the atoms ended in different forms in HSE06 and r²SCAN, so part of their difference is one of structure. In HSE06's charge 0 the H is no atom or hydride, but still a proton on an anion, and each electron beyond charge +1 lies on the stack's own atoms beside it. In a cell of twice the area, charge +2 didn't stay at the defect or gave no result, so it may be bound only by the small cell.", "HSE06": 5.26, "HISS": 5.94, "TASK": 5.0, "r²SCAN": 5.1}]}, {"quantity": "the level +1/−1, in eV over the valence edge of amorphous HfO₂", "methods_and_checks": ["Plane-wave PAW DFT, with waves that fade out about a cutoff of 510 eV and end at 561, the one k-point (¼, ¼, ¼) and 0.01 eV of Gaussian smearing. The meta-GGA r²SCAN and the screened hybrid HSE06 each relaxed all the atoms, at a fixed lattice. Each cell is a periodic stack of 200 to 350 atoms or so, and a charge's images are corrected for in a model of layered dielectrics. Each charge has the lowest form that a search found near that site with the charge kept at the defect. Where a level lies outside the stack's gap, one of its charges is only metastable, and may lie several eV over a form that gives its carrier to the bands. A layer's band edges are calculated apart, in the same functional on a k-mesh, and lined up by the potential at its inner atoms. They are the bulk material's, and lack a thin layer's confinement, though a monolayer's are those of the lone sheet. A crystal's have r²SCAN's shift from spin–orbit coupling, which nothing else has, and a glass's lie in the tails of its bands. Against 10 measured levels of dangling bonds at Si and SiC under SiO₂, HSE06 was 0.58 eV off on average (28% of the gap). That failed our check, as it did no better between like cases than predicting no change. On Si its +1/0 levels were on average 0.31 eV too low (28%), and its 0/−1 levels 0.13 eV too high (12%). On SiC those of a C adatom over a second-layer C, which may not be the measured centre, were 2.01 eV too high (62%). Against 46 measured levels of main-group defects in bulk crystals, placed in the middle of such stacks' channels, HSE06 gave a value for 43, and was 0.13 eV off on average (7% of the gap). That missed our marks, but beat predicting no change between like cases. Against 24 measured levels of transition metals placed likewise, HSE06 was 0.18 eV off on average (13% of the gap). That passed our check. Against 9 measured levels in insulators, which are less surely assigned, HSE06 gave a value for 7, and was 0.54 eV off on average (8% of the insulator's calculated gap), mostly too low. That missed our marks, but beat predicting no change between like cases. Against 36 measured valence offsets at insulators, HSE06 was 0.73 eV off on average (36% of their size), mostly too low. That missed our marks, but beat predicting no change between like cases. HSE06's isotropic hyperfine couplings were a median of 22% from 9 measured ones. That missed our marks, but beat predicting no change between like cases."], "members": [{"member": "in charge +1, 5.7 Å into the amorphous SiO₂ from interface 1, amorphous HfO₂ under amorphous SiO₂; in charge −1, 3.0 Å into the amorphous SiO₂ from interface 2, amorphous HfO₂ over amorphous SiO₂ (started beside O172)", "note": "In HSE06 these atoms have left their sites in the clean stack, by up to 1.5 Å: in charge −1, O42. The energies and levels of such a charge include that rearrangement. In charge 0 the atoms ended in different forms in HSE06 and r²SCAN, so part of their difference is one of structure.", "HSE06": 3.86, "HISS": 4.5, "TASK": 3.1, "r²SCAN": 3.0}, {"member": "in charge +1, 2.3 Å into the amorphous SiO₂ from interface 2, amorphous HfO₂ over amorphous SiO₂; in charge −1, 2.3 Å into the amorphous SiO₂ from interface 2, amorphous HfO₂ over amorphous SiO₂ (started beside O62)", "note": "In HSE06 these atoms have left their sites in the clean stack, by up to 1.8 Å: in charge +1, O216; in charge 0, O75, Si132 and O216. The energies and levels of such a charge include that rearrangement. In HSE06's charge 0 the H is no atom or hydride, but still a proton on an anion, and each electron beyond charge +1 lies on the stack's own atoms beside it. In a cell of twice the area, charge −1 relaxed to other bonds, which is part of its change there.", "HSE06": 3.68, "HISS": 4.3, "TASK": 2.9, "r²SCAN": 2.79}, {"member": "in charge +1, 0.9 Å into the amorphous SiO₂ from interface 2, amorphous HfO₂ over amorphous SiO₂; in charge −1, 2.3 Å into the amorphous SiO₂ from interface 2, amorphous HfO₂ over amorphous SiO₂ (started beside O115)", "note": "In HSE06 these atoms have left their sites in the clean stack, by up to 1.7 Å: in charge 0, O216. The energies and levels of such a charge include that rearrangement. In HSE06's charge 0 the H is no atom or hydride, but still a proton on an anion, and each electron beyond charge +1 lies on the stack's own atoms beside it. In a cell of twice the area, charge −1 relaxed to other bonds, which is part of its change there.", "HSE06": 3.74, "HISS": 4.35, "TASK": 2.99, "r²SCAN": 2.86}, {"member": "in charge +1, 0.1 Å into the amorphous SiO₂ from interface 2, amorphous HfO₂ over amorphous SiO₂; in charge −1, 1.5 Å into the amorphous SiO₂ from interface 2, amorphous HfO₂ over amorphous SiO₂ (started beside O216)", "note": "In charge 0 the atoms ended in different forms in HSE06 and r²SCAN, so part of their difference is one of structure. In HSE06's charge 0 the H is no atom or hydride, but still a proton on an anion, and each electron beyond charge +1 lies on the stack's own atoms beside it. A cell of twice the area moves HSE06's energy of charge −1 by -0.22 eV, so the values aren't converged to better than that. In a cell of twice the area, charge −1 relaxed to other bonds, which is part of its change there.", "HSE06": 3.7, "HISS": 4.29, "TASK": 2.92, "r²SCAN": 2.81}, {"member": "in charge +1, 0.9 Å into the amorphous SiO₂ from interface 2, amorphous HfO₂ over amorphous SiO₂; in charge −1, 0.4 Å into the amorphous SiO₂ from interface 2, amorphous HfO₂ over amorphous SiO₂ (started beside O183)", "note": "In HSE06's charge 0 the H is no atom or hydride, but still a proton on an anion, and each electron beyond charge +1 lies on the stack's own atoms beside it.", "HSE06": 4.07, "HISS": 4.65, "TASK": 3.63, "r²SCAN": 3.24}, {"member": "in charge +1, 1.3 Å into the amorphous HfO₂ from interface 2, amorphous HfO₂ over amorphous SiO₂; in charge −1, 1.8 Å into the amorphous SiO₂ from interface 2, amorphous HfO₂ over amorphous SiO₂ (started beside O85)", "note": "In charge +1 the atoms ended in different forms in HSE06 and r²SCAN, so part of their difference is one of structure. In HSE06's charge 0 the H is no atom or hydride, but still a proton on an anion, and each electron beyond charge +1 lies on the stack's own atoms beside it.", "HSE06": 3.79, "HISS": 4.39, "TASK": 3.09, "r²SCAN": 2.93}, {"member": "in charge +1, 4.0 Å into the amorphous HfO₂ from interface 2, amorphous HfO₂ over amorphous SiO₂; in charge −1, 2.9 Å into the amorphous HfO₂ from interface 2, amorphous HfO₂ over amorphous SiO₂ (started beside O89)", "note": "In HSE06's charge 0 the H is no atom or hydride, but still a proton on an anion, and each electron beyond charge +1 lies on the stack's own atoms beside it. A cell of twice the area moves HSE06's energy of charge 0 by -0.22 eV, so the values aren't converged to better than that. In a cell of twice the area, charge 0 relaxed to other bonds, which is part of its change there.", "HSE06": 4.01, "HISS": 4.62, "TASK": 3.42, "r²SCAN": 3.19}, {"member": "in charge +1, 5.8 Å into the amorphous HfO₂ from interface 1, amorphous HfO₂ under amorphous SiO₂; in charge −1, 5.2 Å into the amorphous HfO₂ from interface 1, amorphous HfO₂ under amorphous SiO₂ (started beside O84)", "note": "In charge 0 the atoms ended in different forms in HSE06 and r²SCAN, so part of their difference is one of structure. In HSE06's charge 0 the H is no atom or hydride, but still a proton on an anion, and each electron beyond charge +1 lies on the stack's own atoms beside it. In a cell of twice the area, charge +2 didn't stay at the defect or gave no result, so it may be bound only by the small cell.", "HSE06": 3.99, "HISS": 4.61, "TASK": 3.44, "r²SCAN": 3.16}], "agreement": {"margin": 0.05, "HISS against HSE06": {"on_each_member's_sign": {"agree": 8, "disagree": 0}, "on_each_pair's_order": {"agree": 21, "disagree": 0, "too_close_to_tell": 7}, "mean_difference": 0.609, "mean_absolute_difference_as_percent_of_the_mean_size": 15.8, "mean_absolute_difference_in_changes_between_members_as_percent_of_their_mean_size": 12.4}, "TASK against HSE06": {"on_each_member's_sign": {"agree": 8, "disagree": 0}, "on_each_pair's_order": {"agree": 23, "disagree": 0, "too_close_to_tell": 5}, "mean_difference": -0.669, "mean_absolute_difference_as_percent_of_the_mean_size": 17.3, "mean_absolute_difference_in_changes_between_members_as_percent_of_their_mean_size": 80.2}, "r²SCAN against HSE06": {"on_each_member's_sign": {"agree": 8, "disagree": 0}, "on_each_pair's_order": {"agree": 23, "disagree": 0, "too_close_to_tell": 5}, "mean_difference": -0.858, "mean_absolute_difference_as_percent_of_the_mean_size": 22.2, "mean_absolute_difference_in_changes_between_members_as_percent_of_their_mean_size": 18.4}}}, {"quantity": "the formation energy of charge 0, in eV, with atoms exchanged with their elements", "methods_and_checks": ["Plane-wave PAW DFT, with waves that fade out about a cutoff of 510 eV and end at 561, the one k-point (¼, ¼, ¼) and 0.01 eV of Gaussian smearing. The meta-GGA r²SCAN and the screened hybrid HSE06 each relaxed all the atoms, at a fixed lattice. Each cell is a periodic stack of 200 to 350 atoms or so, and a charge's images are corrected for in a model of layered dielectrics. Each charge has the lowest form that a search found near that site with the charge kept at the defect. Where a level lies outside the stack's gap, one of its charges is only metastable, and may lie several eV over a form that gives its carrier to the bands. A layer's band edges are calculated apart, in the same functional on a k-mesh, and lined up by the potential at its inner atoms. They are the bulk material's, and lack a thin layer's confinement, though a monolayer's are those of the lone sheet. A crystal's have r²SCAN's shift from spin–orbit coupling, which nothing else has, and a glass's lie in the tails of its bands. Against 10 measured levels of dangling bonds at Si and SiC under SiO₂, HSE06 was 0.58 eV off on average (28% of the gap). That failed our check, as it did no better between like cases than predicting no change. On Si its +1/0 levels were on average 0.31 eV too low (28%), and its 0/−1 levels 0.13 eV too high (12%). On SiC those of a C adatom over a second-layer C, which may not be the measured centre, were 2.01 eV too high (62%). Against 46 measured levels of main-group defects in bulk crystals, placed in the middle of such stacks' channels, HSE06 gave a value for 43, and was 0.13 eV off on average (7% of the gap). That missed our marks, but beat predicting no change between like cases. Against 24 measured levels of transition metals placed likewise, HSE06 was 0.18 eV off on average (13% of the gap). That passed our check. Against 9 measured levels in insulators, which are less surely assigned, HSE06 gave a value for 7, and was 0.54 eV off on average (8% of the insulator's calculated gap), mostly too low. That missed our marks, but beat predicting no change between like cases. Against 36 measured valence offsets at insulators, HSE06 was 0.73 eV off on average (36% of their size), mostly too low. That missed our marks, but beat predicting no change between like cases. HSE06's isotropic hyperfine couplings were a median of 22% from 9 measured ones. That missed our marks, but beat predicting no change between like cases."], "members": [{"member": "4.0 Å into the amorphous SiO₂ from interface 2, amorphous HfO₂ over amorphous SiO₂ (started beside O172)", "note": "In HSE06 these atoms have left their sites in the clean stack, by up to 1.5 Å: in charge −1, O42. The energies and levels of such a charge include that rearrangement. In charge 0 the atoms ended in different forms in HSE06 and r²SCAN, so part of their difference is one of structure.", "HSE06": 2.27, "HISS": 2.26, "r²SCAN": 2.28}, {"member": "2.5 Å into the amorphous SiO₂ from interface 2, amorphous HfO₂ over amorphous SiO₂ (started beside O62)", "note": "In HSE06 these atoms have left their sites in the clean stack, by up to 1.8 Å: in charge +1, O216; in charge 0, O75, Si132 and O216. The energies and levels of such a charge include that rearrangement. In HSE06's charge 0 the H is no atom or hydride, but still a proton on an anion, and each electron beyond charge +1 lies on the stack's own atoms beside it. In a cell of twice the area, charge −1 relaxed to other bonds, which is part of its change there.", "HISS": 1.54, "r²SCAN": 1.64}, {"member": "2.3 Å into the amorphous SiO₂ from interface 2, amorphous HfO₂ over amorphous SiO₂ (started beside O115)", "note": "In HSE06 these atoms have left their sites in the clean stack, by up to 1.7 Å: in charge 0, O216. The energies and levels of such a charge include that rearrangement. In HSE06's charge 0 the H is no atom or hydride, but still a proton on an anion, and each electron beyond charge +1 lies on the stack's own atoms beside it. In a cell of twice the area, charge −1 relaxed to other bonds, which is part of its change there.", "HSE06": 1.62, "HISS": 1.6, "r²SCAN": 1.66}, {"member": "0.7 Å into the amorphous SiO₂ from interface 2, amorphous HfO₂ over amorphous SiO₂ (started beside O85)", "note": "In charge +1 the atoms ended in different forms in HSE06 and r²SCAN, so part of their difference is one of structure. In HSE06's charge 0 the H is no atom or hydride, but still a proton on an anion, and each electron beyond charge +1 lies on the stack's own atoms beside it.", "HSE06": 2.06, "HISS": 2.17, "r²SCAN": 2.1}, {"member": "0.5 Å into the amorphous SiO₂ from interface 2, amorphous HfO₂ over amorphous SiO₂ (started beside O183)", "note": "In HSE06's charge 0 the H is no atom or hydride, but still a proton on an anion, and each electron beyond charge +1 lies on the stack's own atoms beside it.", "HSE06": 2.09, "HISS": 2.11, "r²SCAN": 2.11}, {"member": "0.4 Å into the amorphous SiO₂ from interface 2, amorphous HfO₂ over amorphous SiO₂ (started beside O216)", "note": "In charge 0 the atoms ended in different forms in HSE06 and r²SCAN, so part of their difference is one of structure. In HSE06's charge 0 the H is no atom or hydride, but still a proton on an anion, and each electron beyond charge +1 lies on the stack's own atoms beside it. A cell of twice the area moves HSE06's energy of charge −1 by -0.22 eV, so the values aren't converged to better than that. In a cell of twice the area, charge −1 relaxed to other bonds, which is part of its change there.", "HSE06": 1.76, "HISS": 1.85, "r²SCAN": 1.76}, {"member": "4.0 Å into the amorphous HfO₂ from interface 2, amorphous HfO₂ over amorphous SiO₂ (started beside O89)", "note": "In HSE06's charge 0 the H is no atom or hydride, but still a proton on an anion, and each electron beyond charge +1 lies on the stack's own atoms beside it. A cell of twice the area moves HSE06's energy of charge 0 by -0.22 eV, so the values aren't converged to better than that. In a cell of twice the area, charge 0 relaxed to other bonds, which is part of its change there.", "HSE06": 1.7, "HISS": 1.72, "r²SCAN": 1.71}, {"member": "5.5 Å into the amorphous HfO₂ from interface 2, amorphous HfO₂ over amorphous SiO₂ (started beside O84)", "note": "In charge 0 the atoms ended in different forms in HSE06 and r²SCAN, so part of their difference is one of structure. In HSE06's charge 0 the H is no atom or hydride, but still a proton on an anion, and each electron beyond charge +1 lies on the stack's own atoms beside it. In a cell of twice the area, charge +2 didn't stay at the defect or gave no result, so it may be bound only by the small cell.", "HSE06": 1.67, "HISS": 1.75, "r²SCAN": 2.36}]}, {"quantity": "the level 0/−1, in eV over the valence edge of amorphous HfO₂", "methods_and_checks": ["Plane-wave PAW DFT, with waves that fade out about a cutoff of 510 eV and end at 561, the one k-point (¼, ¼, ¼) and 0.01 eV of Gaussian smearing. The meta-GGA r²SCAN and the screened hybrid HSE06 each relaxed all the atoms, at a fixed lattice. Each cell is a periodic stack of 200 to 350 atoms or so, and a charge's images are corrected for in a model of layered dielectrics. Each charge has the lowest form that a search found near that site with the charge kept at the defect. Where a level lies outside the stack's gap, one of its charges is only metastable, and may lie several eV over a form that gives its carrier to the bands. A layer's band edges are calculated apart, in the same functional on a k-mesh, and lined up by the potential at its inner atoms. They are the bulk material's, and lack a thin layer's confinement, though a monolayer's are those of the lone sheet. A crystal's have r²SCAN's shift from spin–orbit coupling, which nothing else has, and a glass's lie in the tails of its bands. Against 10 measured levels of dangling bonds at Si and SiC under SiO₂, HSE06 was 0.58 eV off on average (28% of the gap). That failed our check, as it did no better between like cases than predicting no change. On Si its +1/0 levels were on average 0.31 eV too low (28%), and its 0/−1 levels 0.13 eV too high (12%). On SiC those of a C adatom over a second-layer C, which may not be the measured centre, were 2.01 eV too high (62%). Against 46 measured levels of main-group defects in bulk crystals, placed in the middle of such stacks' channels, HSE06 gave a value for 43, and was 0.13 eV off on average (7% of the gap). That missed our marks, but beat predicting no change between like cases. Against 24 measured levels of transition metals placed likewise, HSE06 was 0.18 eV off on average (13% of the gap). That passed our check. Against 9 measured levels in insulators, which are less surely assigned, HSE06 gave a value for 7, and was 0.54 eV off on average (8% of the insulator's calculated gap), mostly too low. That missed our marks, but beat predicting no change between like cases. Against 36 measured valence offsets at insulators, HSE06 was 0.73 eV off on average (36% of their size), mostly too low. That missed our marks, but beat predicting no change between like cases. HSE06's isotropic hyperfine couplings were a median of 22% from 9 measured ones. That missed our marks, but beat predicting no change between like cases."], "members": [{"member": "in charge 0, 4.0 Å into the amorphous SiO₂ from interface 2, amorphous HfO₂ over amorphous SiO₂; in charge −1, 3.0 Å into the amorphous SiO₂ from interface 2, amorphous HfO₂ over amorphous SiO₂ (started beside O172)", "note": "In HSE06 these two charges are never the lowest together. In HSE06 these atoms have left their sites in the clean stack, by up to 1.5 Å: in charge −1, O42. The energies and levels of such a charge include that rearrangement. In charge 0 the atoms ended in different forms in HSE06 and r²SCAN, so part of their difference is one of structure."}, {"member": "in charge 0, 2.5 Å into the amorphous SiO₂ from interface 2, amorphous HfO₂ over amorphous SiO₂; in charge −1, 2.3 Å into the amorphous SiO₂ from interface 2, amorphous HfO₂ over amorphous SiO₂ (started beside O62)", "note": "In HSE06 these two charges are never the lowest together. In HSE06 these atoms have left their sites in the clean stack, by up to 1.8 Å: in charge +1, O216; in charge 0, O75, Si132 and O216. The energies and levels of such a charge include that rearrangement. In HSE06's charge 0 the H is no atom or hydride, but still a proton on an anion, and each electron beyond charge +1 lies on the stack's own atoms beside it. In a cell of twice the area, charge −1 relaxed to other bonds, which is part of its change there.", "HISS": 3.04, "TASK": 1.36, "r²SCAN": 1.43}, {"member": "in charge 0, 2.3 Å into the amorphous SiO₂ from interface 2, amorphous HfO₂ over amorphous SiO₂; in charge −1, 2.3 Å into the amorphous SiO₂ from interface 2, amorphous HfO₂ over amorphous SiO₂ (started beside O115)", "note": "In HSE06 these two charges are never the lowest together. In HSE06 these atoms have left their sites in the clean stack, by up to 1.7 Å: in charge 0, O216. The energies and levels of such a charge include that rearrangement. In HSE06's charge 0 the H is no atom or hydride, but still a proton on an anion, and each electron beyond charge +1 lies on the stack's own atoms beside it. In a cell of twice the area, charge −1 relaxed to other bonds, which is part of its change there.", "HSE06": 2.36, "HISS": 2.99, "TASK": 1.04, "r²SCAN": 1.41}, {"member": "in charge 0, 0.7 Å into the amorphous SiO₂ from interface 2, amorphous HfO₂ over amorphous SiO₂; in charge −1, 1.8 Å into the amorphous SiO₂ from interface 2, amorphous HfO₂ over amorphous SiO₂ (started beside O85)", "note": "In HSE06 these two charges are never the lowest together. In charge +1 the atoms ended in different forms in HSE06 and r²SCAN, so part of their difference is one of structure. In HSE06's charge 0 the H is no atom or hydride, but still a proton on an anion, and each electron beyond charge +1 lies on the stack's own atoms beside it.", "HSE06": 2.33, "HISS": 2.79, "TASK": 1.39, "r²SCAN": 1.43}, {"member": "in charge 0, 0.4 Å into the amorphous SiO₂ from interface 2, amorphous HfO₂ over amorphous SiO₂; in charge −1, 1.5 Å into the amorphous SiO₂ from interface 2, amorphous HfO₂ over amorphous SiO₂ (started beside O216)", "note": "In HSE06 these two charges are never the lowest together. In charge 0 the atoms ended in different forms in HSE06 and r²SCAN, so part of their difference is one of structure. In HSE06's charge 0 the H is no atom or hydride, but still a proton on an anion, and each electron beyond charge +1 lies on the stack's own atoms beside it. A cell of twice the area moves HSE06's energy of charge −1 by -0.22 eV, so the values aren't converged to better than that. In a cell of twice the area, charge −1 relaxed to other bonds, which is part of its change there.", "HSE06": 2.29, "HISS": 2.79, "TASK": 1.37, "r²SCAN": 1.38}, {"member": "in charge 0, 0.5 Å into the amorphous SiO₂ from interface 2, amorphous HfO₂ over amorphous SiO₂; in charge −1, 0.4 Å into the amorphous SiO₂ from interface 2, amorphous HfO₂ over amorphous SiO₂ (started beside O183)", "note": "In HSE06 these two charges are never the lowest together. In HSE06's charge 0 the H is no atom or hydride, but still a proton on an anion, and each electron beyond charge +1 lies on the stack's own atoms beside it.", "HSE06": 2.55, "HISS": 3.07, "TASK": 1.93, "r²SCAN": 1.74}, {"member": "in charge 0, 4.0 Å into the amorphous HfO₂ from interface 2, amorphous HfO₂ over amorphous SiO₂; in charge −1, 2.9 Å into the amorphous HfO₂ from interface 2, amorphous HfO₂ over amorphous SiO₂ (started beside O89)", "note": "In HSE06 these two charges are never the lowest together. In HSE06's charge 0 the H is no atom or hydride, but still a proton on an anion, and each electron beyond charge +1 lies on the stack's own atoms beside it. A cell of twice the area moves HSE06's energy of charge 0 by -0.22 eV, so the values aren't converged to better than that. In a cell of twice the area, charge 0 relaxed to other bonds, which is part of its change there.", "HSE06": 3.01, "HISS": 3.6, "TASK": 2.27, "r²SCAN": 2.19}, {"member": "in charge 0, 5.5 Å into the amorphous HfO₂ from interface 2, amorphous HfO₂ over amorphous SiO₂; in charge −1, 5.2 Å into the amorphous HfO₂ from interface 1, amorphous HfO₂ under amorphous SiO₂ (started beside O84)", "note": "In HSE06 these two charges are never the lowest together. In charge 0 the atoms ended in different forms in HSE06 and r²SCAN, so part of their difference is one of structure. In HSE06's charge 0 the H is no atom or hydride, but still a proton on an anion, and each electron beyond charge +1 lies on the stack's own atoms beside it. In a cell of twice the area, charge +2 didn't stay at the defect or gave no result, so it may be bound only by the small cell.", "HSE06": 2.72, "HISS": 3.27, "TASK": 1.89, "r²SCAN": 1.22}]}, {"quantity": "the formation energy of charge −1, in eV, with atoms exchanged with their elements and the Fermi level at the valence edge of amorphous HfO₂", "methods_and_checks": ["Plane-wave PAW DFT, with waves that fade out about a cutoff of 510 eV and end at 561, the one k-point (¼, ¼, ¼) and 0.01 eV of Gaussian smearing. The meta-GGA r²SCAN and the screened hybrid HSE06 each relaxed all the atoms, at a fixed lattice. Each cell is a periodic stack of 200 to 350 atoms or so, and a charge's images are corrected for in a model of layered dielectrics. Each charge has the lowest form that a search found near that site with the charge kept at the defect. Where a level lies outside the stack's gap, one of its charges is only metastable, and may lie several eV over a form that gives its carrier to the bands. A layer's band edges are calculated apart, in the same functional on a k-mesh, and lined up by the potential at its inner atoms. They are the bulk material's, and lack a thin layer's confinement, though a monolayer's are those of the lone sheet. A crystal's have r²SCAN's shift from spin–orbit coupling, which nothing else has, and a glass's lie in the tails of its bands. Against 10 measured levels of dangling bonds at Si and SiC under SiO₂, HSE06 was 0.58 eV off on average (28% of the gap). That failed our check, as it did no better between like cases than predicting no change. On Si its +1/0 levels were on average 0.31 eV too low (28%), and its 0/−1 levels 0.13 eV too high (12%). On SiC those of a C adatom over a second-layer C, which may not be the measured centre, were 2.01 eV too high (62%). Against 46 measured levels of main-group defects in bulk crystals, placed in the middle of such stacks' channels, HSE06 gave a value for 43, and was 0.13 eV off on average (7% of the gap). That missed our marks, but beat predicting no change between like cases. Against 24 measured levels of transition metals placed likewise, HSE06 was 0.18 eV off on average (13% of the gap). That passed our check. Against 9 measured levels in insulators, which are less surely assigned, HSE06 gave a value for 7, and was 0.54 eV off on average (8% of the insulator's calculated gap), mostly too low. That missed our marks, but beat predicting no change between like cases. Against 36 measured valence offsets at insulators, HSE06 was 0.73 eV off on average (36% of their size), mostly too low. That missed our marks, but beat predicting no change between like cases. HSE06's isotropic hyperfine couplings were a median of 22% from 9 measured ones. That missed our marks, but beat predicting no change between like cases."], "members": [{"member": "3.0 Å into the amorphous SiO₂ from interface 2, amorphous HfO₂ over amorphous SiO₂ (started beside O172)", "note": "In HSE06 these atoms have left their sites in the clean stack, by up to 1.5 Å: in charge −1, O42. The energies and levels of such a charge include that rearrangement. In charge 0 the atoms ended in different forms in HSE06 and r²SCAN, so part of their difference is one of structure."}, {"member": "2.3 Å into the amorphous SiO₂ from interface 2, amorphous HfO₂ over amorphous SiO₂ (started beside O62)", "note": "In HSE06 these atoms have left their sites in the clean stack, by up to 1.8 Å: in charge +1, O216; in charge 0, O75, Si132 and O216. The energies and levels of such a charge include that rearrangement. In HSE06's charge 0 the H is no atom or hydride, but still a proton on an anion, and each electron beyond charge +1 lies on the stack's own atoms beside it. In a cell of twice the area, charge −1 relaxed to other bonds, which is part of its change there.", "HSE06": 3.98, "HISS": 4.58, "r²SCAN": 3.08}, {"member": "2.3 Å into the amorphous SiO₂ from interface 2, amorphous HfO₂ over amorphous SiO₂ (started beside O115)", "note": "In HSE06 these atoms have left their sites in the clean stack, by up to 1.7 Å: in charge 0, O216. The energies and levels of such a charge include that rearrangement. In HSE06's charge 0 the H is no atom or hydride, but still a proton on an anion, and each electron beyond charge +1 lies on the stack's own atoms beside it. In a cell of twice the area, charge −1 relaxed to other bonds, which is part of its change there.", "HSE06": 3.98, "HISS": 4.58, "r²SCAN": 3.08}, {"member": "1.8 Å into the amorphous SiO₂ from interface 2, amorphous HfO₂ over amorphous SiO₂ (started beside O85)", "note": "In charge +1 the atoms ended in different forms in HSE06 and r²SCAN, so part of their difference is one of structure. In HSE06's charge 0 the H is no atom or hydride, but still a proton on an anion, and each electron beyond charge +1 lies on the stack's own atoms beside it.", "HSE06": 4.39, "HISS": 4.96, "r²SCAN": 3.53}, {"member": "1.5 Å into the amorphous SiO₂ from interface 2, amorphous HfO₂ over amorphous SiO₂ (started beside O216)", "note": "In charge 0 the atoms ended in different forms in HSE06 and r²SCAN, so part of their difference is one of structure. In HSE06's charge 0 the H is no atom or hydride, but still a proton on an anion, and each electron beyond charge +1 lies on the stack's own atoms beside it. A cell of twice the area moves HSE06's energy of charge −1 by -0.22 eV, so the values aren't converged to better than that. In a cell of twice the area, charge −1 relaxed to other bonds, which is part of its change there.", "HSE06": 4.05, "HISS": 4.65, "r²SCAN": 3.14}, {"member": "0.4 Å into the amorphous SiO₂ from interface 2, amorphous HfO₂ over amorphous SiO₂ (started beside O183)", "note": "In HSE06's charge 0 the H is no atom or hydride, but still a proton on an anion, and each electron beyond charge +1 lies on the stack's own atoms beside it.", "HSE06": 4.63, "HISS": 5.18}, {"member": "2.9 Å into the amorphous HfO₂ from interface 2, amorphous HfO₂ over amorphous SiO₂ (started beside O89)", "note": "In HSE06's charge 0 the H is no atom or hydride, but still a proton on an anion, and each electron beyond charge +1 lies on the stack's own atoms beside it. A cell of twice the area moves HSE06's energy of charge 0 by -0.22 eV, so the values aren't converged to better than that. In a cell of twice the area, charge 0 relaxed to other bonds, which is part of its change there.", "HSE06": 4.71, "HISS": 5.32, "r²SCAN": 3.9}, {"member": "5.2 Å into the amorphous HfO₂ from interface 1, amorphous HfO₂ under amorphous SiO₂ (started beside O84)", "note": "In charge 0 the atoms ended in different forms in HSE06 and r²SCAN, so part of their difference is one of structure. In HSE06's charge 0 the H is no atom or hydride, but still a proton on an anion, and each electron beyond charge +1 lies on the stack's own atoms beside it. In a cell of twice the area, charge +2 didn't stay at the defect or gave no result, so it may be bound only by the small cell.", "HSE06": 4.39, "HISS": 5.02, "r²SCAN": 3.58}]}]}